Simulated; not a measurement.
{"formula": "RbAgUSe3", "space_group": "Cmcm", "property": "band gap", "method": {"name": "HSE06, without phonons or spin–orbit coupling", "program": "dft", "known_error": "We have no test on such magnets, and in our tests on four magnetic dioxides of actinides HSE06 missed the measured gap by 0.3 eV on average."}, "notes": ["The least direct gap is taken within one spin.", "HSE06 with spin–orbit coupling isn't set up here for magnets.", "Spin–orbit coupling, which is left out, splits a partly filled f shell, and may change this gap markedly.", "Coordinates of k are in the reciprocal axes of the conventional cell.", "The remaining notes are on the crystal's structure and ground state.", "A partly filled 5f shell has several states in r²SCAN, and a calculation can end in one that is up to 0.1 eV per atom above the lowest, with another gap and another ranking of the magnetic orders.", "The ground state's moments on uranium are the spins alone, without the orbital moments that spin–orbit coupling brings. The real moments on uranium, and their order, may be quite different, or they may vanish.", "r²SCAN puts the filled 5f levels of uranium too high and the empty ones too low, so the real gap may be much wider than r²SCAN's.", "r²SCAN+rVV10 can choose the wrong magnetic order, or give one to a crystal that really has none."], "caution": "The crystal's structure or ground state is in some doubt; see the notes after the results.", "values": {"band_gap_eV": 1.87, "gap_type": "indirect", "valence_top_at": "Γ", "conduction_bottom_at": "zone-boundary point k = (0.5, 0.5, 0.5)", "least_direct_gap_eV": 2.04, "least_direct_gap_at": "Γ", "band_gap_with_spin_orbit_eV": null}, "structure": {"cell": {"a": 4.262, "b": 14.759, "c": 10.844}, "sites": [["Rb", "4c", 0, 0.2536, 0.25], ["Ag", "4c", 0, 0.5424, 0.25], ["U", "4a", 0, 0, 0], ["Se", "4c", 0, 0.9352, 0.25], ["Se", "8f", 0, 0.3731, 0.5408]], "relaxed_in": "r²SCAN+rVV10", "starting_structure": "a measured one from the Crystallography Open Database"}, "ground_state": {"method": "r²SCAN+rVV10", "program": "dft", "energy_above_hull_meV_per_atom": 0, "band_gap_eV": 0.33, "band_gap_with_spin_orbit_eV": 0.0, "magnetic_order": "ferromagnetic", "kind_of_order_is_decided_in_this_method": false}, "notes_on_the_results": {"notes": ["Both edges belong to the majority spin.", "The remaining notes are on the crystal's structure and ground state.", "The magnetic order is undecided, since the lowest states are too close to rank with confidence.", "The magnetic order is in doubt, since the runs that ranked the orders may have filled the orbitals differently."]}, "run_times": {"this_property": ["HSE06 single point with band energies (12 atoms, 24 k-points, bands at 4 k-points, spin-polarised): 9.4 min on 16 vCPUs (AMD EPYC).", "PBEsol+U single point, 2 runs (12 atoms, 10 k-points, spin-polarised): 12 to 35 s each on 4 vCPUs (AMD EPYC).", "PBEsol+U search for the lowest filling of the orbitals (12 atoms, 10 k-points, spin-polarised, light settings): 5.0 min on 4 vCPUs (AMD EPYC).", "HSE06 single point with band energies, with its SCF unconverged, 2 runs (12 atoms, 24 k-points, bands at 4 k-points, spin-polarised): 2.2 to 5.3 min each on 16 vCPUs (AMD EPYC).", "Together these used 4.9 vCPU-hours."]}}